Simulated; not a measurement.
{"material": "amorphous SiO₂/largely crystalline HfO₂ with an oxide layer of 75% Gd and 25% Mg", "family": "dipole layers between amorphous silica and largely crystalline hafnia", "design": {"dopant": "Gd", "codopant": "Mg", "share": 25}, "added_cations_1e14_per_cm2": {"Gd": 5.44, "Mg": 1.81}, "method": "Learned potentials made this structure. NEP89 quenched the two films, and PET-MAD relaxed them, and then, with every mass set to 25 u, melted the middle of the stack at 5000 K, held it at 3200 K for 4.5 ps, cooled it to 1400 K in 9 ps and then to 100 K, and relaxed it. r²SCAN in VASP at 420 eV (PAW, Γ point, dipole correction) then relaxed it for up to 12 steps, towards 0.12 eV/Å. Atoms tagged 0 stayed where the potentials put them, and those tagged 2 moved as one body. A threshold shift is the vacuum step of a blank, which is the same stack with a layer of HfO₂, less this stack's. The learned potential is poor for open 4f shells, so it melted Y in place of Gd, and only the DFT relaxation tells the two apart. There Gd is trivalent, with its 4f electrons held in the core, so their levels are left out of the gap. Our DFT code has no PAW file of Eu, Gd or Yb with 4f in the core, so VASP calculated these cells. The undoped ones are our DFT code's.", "check_against_measurements": "This method missed its check: for six elements, differences between mean shifts were 0.32 V off, where 0.25 was allowed and predicting no change gives 0.44. That supports a large change's direction, and not its size. The other quantities are unchecked. Measured with Gd alone, in other stacks: about −0.35 V from a cap of unknown dose, though +0.11 V without the gate's silicon overlayer (Caraveo-Frescas et al., Applied Physics Letters, 2012).", "limits": "There is no silicon channel, gate metal or fixed charge, and the layer was put at the interface by hand. The potentials have no explicit long-range electrostatics. PET-MAD's energies favour large dipoles more than r²SCAN's do, so it probably exaggerates differences between layers. The slab's free faces can set its gap. The melt's height is fixed by an assumed volume for each oxide, which the added thickness mostly repeats.", "note": "This is one small glass. Its step scatters from glass to glass by 0.6 to 1.2 V, depending on the layer, so only the mean of many is a prediction. A state's shares are of its weight inside VASP's PAW spheres, and another division would give other shares.", "zero_of_the_shifts": "The blank only adds HfO₂ to HfO₂, which should shift nothing, yet its vacuum step lies 0.26 ± 0.05 V from that of the stack with no layer, for an unknown cause. So the zero of these shifts is unsure by about that much, and those from the blank were mostly more negative than the measured ones.", "threshold_shift_of_all_cells_V": {"mean": -0.456, "standard_error": 0.075, "cells": 126, "mean_from_the_stack_with_no_layer": -0.186}, "r2SCAN": {"vacuum_step_hafnia_less_silica_eV": -0.698, "slab_gap_eV": 3.99, "highest_filled_state_shares": {"O": 0.89, "Si": 0.0, "Hf": 0.04, "Mg": 0.0, "Gd": 0.06}, "lowest_empty_state_shares": {"O": 0.14, "Si": 0.0, "Hf": 0.86, "Mg": 0.0, "Gd": 0.0}, "threshold_shift_V": -0.861, "largest_force_left_eV_per_angstrom": 0.102, "dopants": {"Gd": {"effective_coordination_number": 5.51, "oxygen_bond_angstrom": 2.304, "share_of_its_oxygens_on_Si": 0.29, "share_of_its_oxygens_on_Hf": 0.75}, "Mg": {"effective_coordination_number": 4.22, "oxygen_bond_angstrom": 2.027, "share_of_its_oxygens_on_Si": 0.6, "share_of_its_oxygens_on_Hf": 0.5}}, "Si_O_Si_bridges": 43, "oxygens_on_one_Si": 10, "O_O_bonds": 0}, "structure_from_the_learned_potentials": {"cell_angstrom": [10.5, 10.5, 28.0], "elements": "O O Si O O O O Si Si O O Si O O O Si O O Si Si Si O O Si O O O Si O O Si Si O O O O O Si Si O O O Si Si O O Si O O Si O O O O O O O O O Si O Si Si O O O O Si Si O O Si O Hf O Hf O Hf Hf O O Hf Hf O O O O Hf O O O O O O O Hf O Hf O Hf O Hf O O Hf O O Hf O O O Hf O Hf O O O O O Hf O O O Hf O O O O Hf Hf O Hf Hf Hf O O O Hf O O O O O Hf Mg O Gd O O O Mg O O Gd O O O O Gd O Gd Gd Gd", "tags": "0111010001010011100100100000110011000100101011101110101000011010111101111122111211212222112221121111121221112222222211111211121212211212222112221111111111111111111", "positions_angstrom": [[2.293, 9.936, 6.976], [7.908, 0.788, 9.748], [5.732, 9.016, 11.116], [2.761, 5.442, 10.615], [10.026, 10.475, 7.181], [0.618, 5.616, 12.195], [7.614, 9.796, 5.872], [3.198, 8.731, 6.382], [0.568, 2.601, 8.449], [4.185, 3.178, 10.21], [9.346, 1.275, 5.084], [2.236, 0.504, 13.049], [1.461, 1.271, 8.457], [9.196, 4.045, 5.216], [5.031, 3.798, 12.524], [6.362, 6.442, 9.552], [9.119, 7.231, 12.645], [6.15, 9.936, 8.028], [1.002, 10.329, 7.876], [5.561, 3.703, 10.966], [3.392, 6.002, 7.258], [3.493, 7.612, 7.534], [5.573, 5.28, 10.426], [0.441, 7.893, 5.581], [5.853, 1.203, 6.066], [0.282, 7.858, 7.223], [1.754, 5.787, 7.324], [6.083, 5.442, 6.523], [7.796, 6.62, 10.308], [5.552, 10.473, 10.441], [0.398, 6.431, 8.033], [9.341, 2.633, 6.005], [7.058, 3.108, 10.698], [2.906, 2.01, 12.917], [2.081, 8.043, 5.31], [0.166, 2.857, 6.907], [4.703, 9.292, 5.9], [3.083, 4.184, 9.551], [6.062, 10.117, 6.412], [10.09, 9.16, 5.0], [4.626, 9.479, 17.36], [6.029, 2.026, 8.527], [9.91, 5.928, 13.291], [9.2, 10.286, 5.776], [1.111, 9.385, 9.19], [1.623, 3.647, 9.134], [1.194, 9.31, 10.81], [9.614, 5.577, 7.438], [10.219, 9.413, 11.356], [4.151, 2.798, 13.611], [9.718, 2.633, 9.467], [6.267, 6.156, 7.966], [5.956, 9.607, 14.874], [4.55, 5.86, 6.057], [2.149, 10.418, 11.514], [10.116, 6.56, 5.07], [7.469, 5.895, 5.75], [5.995, 3.833, 6.527], [8.076, 2.392, 6.985], [6.41, 0.565, 9.185], [7.288, 8.824, 11.701], [9.087, 5.544, 5.861], [8.488, 2.143, 10.496], [3.85, 4.76, 8.228], [4.712, 8.594, 12.245], [1.855, 7.828, 11.189], [5.521, 7.778, 10.006], [1.384, 6.316, 10.942], [6.465, 2.39, 7.009], [8.936, 1.849, 12.006], [0.426, 6.353, 9.62], [7.702, 7.204, 11.867], [6.654, 4.589, 19.361], [8.145, 0.549, 18.84], [4.835, 0.548, 20.99], [8.327, 1.81, 22.569], [1.471, 10.141, 17.125], [1.519, 5.844, 18.782], [6.752, 3.262, 17.612], [6.573, 2.961, 22.998], [7.064, 3.209, 15.571], [2.782, 8.631, 17.477], [10.073, 4.396, 21.467], [0.928, 2.171, 17.625], [4.834, 5.798, 20.985], [10.08, 0.519, 22.943], [1.323, 0.553, 20.986], [4.829, 7.057, 22.566], [1.531, 4.734, 17.053], [6.582, 9.786, 19.379], [10.082, 8.211, 22.996], [8.33, 8.526, 21.183], [4.832, 8.525, 21.178], [2.84, 7.816, 15.671], [8.363, 1.026, 14.528], [4.828, 1.81, 22.569], [6.511, 1.832, 19.085], [4.867, 5.749, 18.884], [7.581, 0.015, 16.978], [8.179, 6.104, 18.844], [3.292, 7.005, 18.632], [1.324, 1.811, 22.568], [8.801, 7.725, 17.891], [1.324, 3.277, 21.177], [1.326, 7.061, 22.563], [2.959, 9.755, 19.351], [8.734, 2.346, 17.948], [10.085, 3.673, 17.223], [6.583, 0.52, 22.941], [4.827, 3.272, 21.174], [3.076, 5.768, 22.929], [10.08, 9.648, 21.47], [8.322, 5.803, 20.986], [3.075, 4.391, 21.464], [8.324, 3.276, 21.179], [1.318, 5.801, 20.983], [5.239, 1.75, 16.959], [5.412, 7.029, 15.489], [6.355, 6.994, 18.497], [6.507, 0.995, 15.354], [9.865, 9.278, 15.13], [3.077, 8.208, 22.995], [10.128, 3.008, 15.408], [4.922, 0.499, 18.735], [3.263, 1.708, 18.817], [6.578, 5.768, 22.942], [3.074, 4.537, 19.302], [6.577, 8.21, 23.0], [4.313, 8.433, 14.307], [6.582, 9.643, 21.472], [8.335, 0.553, 20.988], [1.446, 0.658, 18.879], [9.884, 7.647, 16.139], [6.576, 4.395, 21.469], [3.535, 3.728, 14.827], [10.074, 2.962, 22.996], [3.077, 0.519, 22.937], [8.328, 7.058, 22.57], [3.076, 2.96, 22.994], [3.556, 6.625, 13.451], [10.056, 10.342, 19.266], [1.329, 8.528, 21.172], [10.073, 5.769, 22.939], [3.08, 9.644, 21.469], [4.581, 6.5, 11.875], [10.142, 4.959, 19.164], [6.655, 8.424, 16.766], [5.028, 4.481, 17.343], [8.116, 7.081, 15.456], [8.809, 4.793, 13.525], [8.784, 2.865, 13.936], [0.225, 6.325, 14.666], [6.538, 6.451, 12.682], [0.006, 0.788, 15.735], [0.951, 7.365, 17.585], [0.714, 0.664, 13.664], [3.084, 10.034, 14.016], [5.25, 1.723, 14.017], [2.434, 5.773, 14.956], [8.28, 4.872, 17.262], [9.185, 10.156, 12.971], [3.264, 3.138, 17.222], [6.829, 5.523, 14.801]]}, "structure_after_r2SCAN": {"cell_angstrom": [10.5, 10.5, 28.0], "elements": "O O Si O O O O Si Si O O Si O O O Si O O Si Si Si O O Si O O O Si O O Si Si O O O O O Si Si O O O Si Si O O Si O O Si O O O O O O O O O Si O Si Si O O O O Si Si O O Si O Hf O Hf O Hf Hf O O Hf Hf O O O O Hf O O O O O O O Hf O Hf O Hf O Hf O O Hf O O Hf O O O Hf O Hf O O O O O Hf O O O Hf O O O O Hf Hf O Hf Hf Hf O O O Hf O O O O O Hf Mg O Gd O O O Mg O O Gd O O O O Gd O Gd Gd Gd", "tags": "0111010001010011100100100000110011000100101011101110101000011010111101111122111211212222112221121111121221112222222211111211121212211212222112221111111111111111111", "positions_angstrom": [[2.293, 9.936, 6.976], [7.927, 0.797, 9.717], [5.762, 9.03, 11.071], [2.796, 5.444, 10.587], [10.026, 10.475, 7.181], [0.685, 5.617, 12.177], [7.614, 9.796, 5.872], [3.198, 8.731, 6.382], [0.568, 2.601, 8.449], [4.211, 3.173, 10.18], [9.346, 1.275, 5.084], [2.283, 0.539, 12.961], [1.461, 1.271, 8.457], [9.196, 4.045, 5.216], [5.055, 3.864, 12.46], [6.398, 6.456, 9.528], [9.178, 7.256, 12.558], [6.15, 9.936, 8.028], [1.002, 10.329, 7.876], [5.588, 3.72, 10.914], [3.392, 6.002, 7.258], [3.493, 7.612, 7.534], [5.605, 5.291, 10.376], [0.441, 7.893, 5.581], [5.853, 1.203, 6.066], [0.282, 7.858, 7.223], [1.754, 5.787, 7.324], [6.083, 5.442, 6.523], [7.85, 6.629, 10.24], [5.566, 10.497, 10.43], [0.398, 6.431, 8.033], [9.341, 2.633, 6.005], [7.081, 3.127, 10.65], [2.944, 2.048, 12.788], [2.081, 8.043, 5.31], [0.166, 2.857, 6.907], [4.703, 9.292, 5.9], [3.091, 4.169, 9.546], [6.062, 10.117, 6.412], [10.09, 9.16, 5.0], [4.676, 9.532, 17.168], [6.029, 2.026, 8.527], [9.943, 5.946, 13.222], [9.2, 10.286, 5.776], [1.16, 9.355, 9.15], [1.631, 3.639, 9.134], [1.234, 9.316, 10.768], [9.614, 5.577, 7.438], [10.25, 9.434, 11.272], [4.193, 2.818, 13.497], [9.716, 2.655, 9.429], [6.267, 6.156, 7.966], [6.056, 9.646, 14.689], [4.55, 5.86, 6.057], [2.202, 10.428, 11.437], [10.116, 6.56, 5.07], [7.469, 5.895, 5.75], [5.995, 3.833, 6.527], [8.076, 2.392, 6.985], [6.422, 0.572, 9.176], [7.328, 8.832, 11.622], [9.087, 5.544, 5.861], [8.5, 2.16, 10.458], [3.85, 4.76, 8.228], [4.746, 8.597, 12.185], [1.89, 7.839, 11.16], [5.56, 7.792, 9.962], [1.43, 6.325, 10.918], [6.465, 2.39, 7.009], [8.962, 1.869, 11.954], [0.442, 6.344, 9.616], [7.755, 7.217, 11.795], [6.734, 4.606, 19.177], [8.231, 0.601, 18.666], [4.92, 0.585, 20.787], [8.412, 1.846, 22.366], [1.549, 10.184, 16.97], [1.602, 5.888, 18.614], [6.831, 3.278, 17.454], [6.658, 2.998, 22.794], [7.119, 3.204, 15.43], [2.845, 8.672, 17.325], [10.158, 4.432, 21.263], [0.984, 2.226, 17.504], [4.919, 5.834, 20.781], [10.165, 0.556, 22.74], [1.408, 0.59, 20.782], [4.914, 7.094, 22.363], [1.569, 4.78, 16.913], [6.666, 9.819, 19.176], [10.168, 8.247, 22.793], [8.415, 8.562, 20.979], [4.917, 8.561, 20.974], [2.872, 7.872, 15.523], [8.418, 1.08, 14.426], [4.913, 1.847, 22.366], [6.594, 1.86, 18.919], [4.95, 5.777, 18.695], [7.66, 0.092, 16.815], [8.25, 6.108, 18.679], [3.38, 7.011, 18.406], [1.41, 1.847, 22.364], [8.876, 7.738, 17.771], [1.409, 3.314, 20.973], [1.411, 7.098, 22.359], [3.026, 9.765, 19.172], [8.816, 2.379, 17.78], [10.158, 3.734, 17.076], [6.668, 0.556, 22.737], [4.912, 3.308, 20.971], [3.161, 5.805, 22.725], [10.165, 9.684, 21.266], [8.408, 5.84, 20.782], [3.16, 4.428, 21.26], [8.409, 3.313, 20.975], [1.403, 5.838, 20.779], [5.322, 1.772, 16.809], [5.442, 7.095, 15.392], [6.442, 7.009, 18.372], [6.561, 1.03, 15.206], [9.872, 9.298, 15.035], [3.162, 8.244, 22.791], [10.195, 3.093, 15.264], [5.006, 0.529, 18.553], [3.346, 1.705, 18.65], [6.663, 5.805, 22.739], [3.164, 4.572, 19.112], [6.662, 8.246, 22.796], [4.369, 8.485, 14.218], [6.668, 9.68, 21.268], [8.42, 0.589, 20.784], [1.529, 0.695, 18.702], [9.935, 7.674, 16.032], [6.661, 4.431, 21.265], [3.576, 3.724, 14.718], [10.16, 2.998, 22.793], [3.162, 0.555, 22.733], [8.414, 7.094, 22.367], [3.161, 2.996, 22.791], [3.618, 6.662, 13.353], [10.136, 10.382, 19.071], [1.414, 8.564, 20.969], [10.158, 5.806, 22.735], [3.165, 9.68, 21.266], [4.652, 6.498, 11.818], [10.212, 4.999, 18.981], [6.742, 8.476, 16.658], [5.143, 4.526, 17.149], [8.177, 7.112, 15.336], [8.838, 4.816, 13.411], [8.842, 2.896, 13.808], [0.245, 6.357, 14.592], [6.587, 6.468, 12.598], [0.012, 0.847, 15.643], [1.018, 7.414, 17.456], [0.765, 0.678, 13.573], [3.172, 10.106, 13.928], [5.315, 1.749, 13.854], [2.463, 5.801, 14.836], [8.346, 4.896, 17.081], [9.169, 10.114, 12.919], [3.328, 3.174, 17.07], [6.847, 5.522, 14.742]]}, "run_times": ["melt and quench of 2 cells with the learned potential PET-MAD, 64 runs (163 atoms): 2,871 to 4,697 s each on 4 vCPUs (AMD EPYC).", "r²SCAN relaxation in VASP, 126 runs (163 atoms): 988 to 4,144 s each on 16 vCPUs (AMD EPYC, Intel Xeon).", "HSE06 single point in VASP, 4 runs (163 atoms): 1,244 to 1,640 s each on 16 vCPUs (AMD EPYC, Intel Xeon)."]}